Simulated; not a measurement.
{"formula": "Sr2Ag3Al4Sn", "space_group": "P-4m2", "property": "orbital make-up of the electronic states", "method": {"name": "r²SCAN, with Löwdin's projections of the states", "program": "our DFT code", "known_error": "In our tests on 61 crystals, our DFT code and VASP agreed within 0.05 eV on a centre and 1 point on a share nine times in ten, but another choice of orbitals often changes a share by 10 to 60% of itself, and typically moves a centre by 0.1 eV, or by 0.3 for an early metal's d and 0.7 for a metal's p."}, "notes": ["Our DFT code projects the states on free atoms' orbitals, made orthogonal by Löwdin's method, and our own script averages over energy, so counts and shares are approximate.", "A shell's centre is the mean energy of the middle 80% of its filled states, over all its element's atoms, and its marks are the means around their 10% and 90% points. Its count includes its share of the bonds, so a formally empty shell has one too.", "Energies are from the Fermi level, and states are counted down to −12 eV, or −17 for Al 3p, Sn 5s and Sn 5p. A shell may have gaps between its marks, so its centre is a mean and needn't be a level. Weight in a distant band can pull a mark far out, and the centre too.", "Densities of states are of both spins, and are converged to about 5%, except beside narrow peaks and in dips. Those at the Fermi level are averaged over about 0.1 eV, so beside a steep edge they take in its tail.", "The rest of the states lies in shells that aren't named, such as most elements' outer s, or in no orbital, as between the atoms. Most metals' empty p shells aren't projected on, so their neighbours' counts and shares take in part of that weight.", "The empty d shell of Sr is projected on for the shares, and not for the counts.", "The d shell of Sr is wide enough to take in part of the neighbours' states, so its weight at the Fermi level can be too high.", "These states are calculated without spin–orbit coupling, which would split Sn 5p."], "structure": {"cell": {"a": 4.465, "c": 11.343}, "sites": [["Sr", "2g", 0, 0.5, 0.2567], ["Ag", "1a", 0, 0, 0], ["Ag", "2g", 0, 0.5, 0.6276], ["Al", "1c", 0.5, 0.5, 0.5], ["Al", "1d", 0, 0, 0.5], ["Al", "2g", 0, 0.5, 0.8553], ["Sn", "1b", 0.5, 0.5, 0]], "relaxed_in": "r²SCAN", "starting_structure": "a calculated one from the Alexandria database"}, "values": {"filled_shells": {"Ag 4d": {"electrons_per_atom": 9.8, "centre_eV": -5.48, "lower_mark_eV": -6.2, "upper_mark_eV": -4.6}, "Al 3p": {"electrons_per_atom": 2.5, "centre_eV": -2.53, "lower_mark_eV": -6.5, "upper_mark_eV": -0.4}, "Sn 5s": {"electrons_per_atom": 1.3, "centre_eV": -7.93, "lower_mark_eV": -9.7, "upper_mark_eV": -2.9}, "Sn 5p": {"electrons_per_atom": 3.0, "centre_eV": -3.4, "lower_mark_eV": -6.6, "upper_mark_eV": -1.0}}, "states_at_the_fermi_level_per_eV_per_atom": 0.38, "mean_states_per_eV_per_atom_in_ranges_from_the_fermi_level": {"−1.5 to 0 eV": 0.42, "−0.3 to 0 eV": 0.41, "0 to 0.3 eV": 0.38, "0 to 1.5 eV": 0.31}, "shares_at_the_fermi_level_percent": {"Al 3p": 49, "Sr 4d": 24, "Sn 5p": 6, "Ag 4d": 5, "Sn 5s": 1, "the rest": 15}, "states_at_the_fermi_level_per_eV_per_atom_of_its_element": {"Sr 4d": 0.46, "Ag 4d": 0.058, "Al 3p": 0.47, "Sn 5s": 0.039, "Sn 5p": 0.21}}, "ground_state": {"method": "r²SCAN", "program": "our DFT code", "energy_above_hull_meV_per_atom": 69, "magnetic_order": "none"}, "notes_on_the_results": {"notes": ["Within 1.5 eV of the Fermi level the density of states, per eV and atom and averaged over about 0.1 eV, is highest (0.52) at −0.70 eV. Within 1.5 eV of the Fermi level it is lowest (0.17) at the upper end of that range."]}, "run_times": {"this_property": ["Our DFT code, r²SCAN single point with density of states, 2 runs (10 atoms, 192 k-points, 1,350-point k-mesh for the density of states): 25 to 27 s each on 16 vCPUs (AMD EPYC).", "Of these, the runs added for the analysis of the shells (methods run: r²SCAN) used 7.2 vCPU-minutes.", "Of these, the runs added for the analysis of the Fermi level (methods run: r²SCAN) used 6.7 vCPU-minutes.", "A calculation may also rest on runs that weren't added for it."]}}